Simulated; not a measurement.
{"material": "ZrO2 with Al on 3.12% of the cation sites and V on 3.12% of the cation sites, stress-free", "series": ["ZrO2 with 1 Al on cation sites and 1 X on cation sites, in a cell of 32 formula units, stress-free: the element X changes", "Fluorite oxides with 1 Al on cation sites and 1 V on cation sites, in a cell of 32 formula units, stress-free: the host changes", "ZrO2 with 1 X on cation sites and 1 V on cation sites, in a cell of 32 formula units, stress-free: the element X changes", "ZrO2 with n Al on cation sites and n V on cation sites, in a cell of 32 formula units, stress-free: the number n changes"], "method": "Plane-wave PAW DFT in our DFT code, with static nuclei, in a neutral periodic cell of 32 formula units, Zr30AlVO64. Structures were searched with the learned potential PET-MAD, which also proposed the steps, and relaxed on r²SCAN+rVV10's forces at the k-point (¼, ¼, ¼). Values in r²SCAN, PBEsol and LDA are each relaxed again in that functional, on its own lattice, and HSE06's are single points on the r²SCAN+rVV10 structures. Energies, gaps and charges are taken on four k-points that include Γ, after a search for lower electronic states, which also tries spin in the main method, and in the others if the gap is narrow. A gap is between the last filled and the first empty level there, a defect's included. The smooth cutoff is centred at 570 eV, or 510 eV in HSE06. The cell's edges are free and its angles held. The polar phase's long axis is a, its polar and spacer layers alternate along b, and its polar axis is c. Space groups are those of the pure oxides. The starting state was tested for a plateau by relaxing its atoms further, towards 0.001 eV/Å, and then its cell if they moved, and any fall of over 0.5 meV per formula unit was kept. The reversed states and any minimum on a route weren't tested so. The cations are in one fixed quasi-random arrangement. Coordinations are Hoppe's effective ones, with their weighted bond lengths. The dopants' and vacancies' sites aren't searched again in the reversed state, so it can differ in energy. Uniform reversal is a climbing elastic band on which the rows of anions along c are held in step, as is the ions' net shift along a and b. The atoms are otherwise free. A barrier is its top over the starting state. That top wasn't tested for a second unstable direction, so a lower way may lie beside it. The polarisation is half the charge that a reversal moves along c, by Berry phases. Those phases, and the images' and the reversed state's energies, are at (¼, ¼, ¼). The steepest slope is the field along c at which the band's own path would run downhill throughout. Nothing is relaxed in a field, so it only estimates the intrinsic coercive field. Real films switch by nuclei and moving walls, at lower fields. The free path holds no atoms, and its barrier depends on the cell's size. It was searched with PET-MAD, on which its way between the saddles rests. The other methods have only the saddle that is highest in the main one.", "known_errors": ["The checks against measurements give mean differences, for r²SCAN+rVV10 unless another method is named. Our marks were set beforehand. A value's is in brackets, and changes between compositions or stresses have to be within 50% of their size, with 80% going the right way.", "The polarisation by the tetragonal route, against spontaneous ones inferred from Y-doped HfO2 films: 12% off on 3 values (mark 20%). This met our marks.", "That polarisation, against √3 times the remanent one of (111) HfO2 films with Ce, Y or Zr: 2.1 times as large on 5 values (mark 20%); the changes are 46% off; 2 of 2 go the right way. This missed our marks. A remanent value counts only the part of a film that is polar and switches.", "The steepest slope of a uniform reversal's energy against its polarisation, on the route where it's least, against the coercive fields along c of (111) HfO2 films with Ce, Y or Zr: 7.7 times as large on 5 values (mark 50%). This missed our marks. Films switch by nuclei and moving walls.", "Barriers have no measured values. Other dopants weren't checked, nor the effects of vacancies or strain.", "VASP's r²SCAN+rVV10 differs by 4% on 22 barriers (of 74 meV per formula unit on average).", "In undoped crystals, on 24 barriers (of 106 meV per formula unit on average), the differences from the RPA are 5% for r²SCAN+rVV10, 7% for r²SCAN, 5% for PBEsol, 9% for LDA and 12% for HSE06.", "The free path is searched twice, the second time harder, and the lower sound one is kept. ", "Our DFT code warns that the Berry phases' mesh is coarse, but 2×2×4 k-points changed 15 polarisations by 0.3% at most.", "Another quasi-random arrangement of the dopants changed 48 uniform barriers by 11% on average, and 37 meV per formula unit at most."], "starting_state": {"r²SCAN+rVV10": {"a_b_c_A": [5.287, 5.042, 5.07], "volume_per_cation_site_A3": 33.79, "by_element": {"Al": {"coordination": 5.1, "bond_A": 1.939, "bader_charge_e": 2.59}, "Zr": {"coordination": 6.5, "bond_A": 2.136, "bader_charge_e": 2.69}, "V": {"coordination": 4.8, "bond_A": 1.841, "bader_charge_e": 2.36}, "O": {"coordination": 3.2, "bond_A": 2.114, "bader_charge_e": -1.34}}, "mean_anion_shifts_from_fluorite_A": {"tetragonal_along_a": 0.382, "polar_along_c": 0.246, "antipolar_along_c": 0.26}}, "gap_eV": {"r²SCAN+rVV10": 2.04, "HSE06": 3.2}}, "uniform_reversal": {"by the tetragonal structure": {"motion": "The threefold oxygens go back through their fluorite sites, and the same layers end polar.", "barrier_meV_per_formula_unit": {"r²SCAN+rVV10": 20.5, "r²SCAN": 18.6, "PBEsol": 22.2, "LDA": 23.5, "HSE06": 18.1}, "polarisation_uC_per_cm2": {"r²SCAN+rVV10": 46.0, "r²SCAN": 43.1, "PBEsol": 47.6, "LDA": 50.6}, "steepest_slope_as_a_field_there_and_back_MV_per_cm": {"r²SCAN+rVV10": [8.5, 6.5], "r²SCAN": [7.3, 5.6], "PBEsol": [7.7, 6.7], "LDA": [10.9, 9.5]}, "reversed_state's_energy_meV_per_formula_unit": {"r²SCAN+rVV10": 3.2, "r²SCAN": 3.2, "PBEsol": 3.0, "LDA": 3.2}, "r²SCAN+rVV10": {"tetragonal_minimum": "yes", "note": "A structure on the way lies below both polar states, so they're only metastable against it.", "anions'_mean_travel_against_the_cations_A": 0.496, "effective_charge_of_an_anion_over_that_travel_e": -1.95, "images": {"charge_switched_uC_per_cm2": [0.0, 6.3, 12.4, 18.9, 26.9, 35.5, 45.1, 55.4, 63.8, 71.4, 78.8, 85.5, 91.9], "energy_meV_per_formula_unit": [0.0, 4.0, 11.0, 13.9, 9.5, -1.6, -8.4, 0.6, 15.1, 20.7, 16.8, 8.1, 3.2], "largest_force_left_eV_per_A": 0.05}}, "top": {"r²SCAN+rVV10": {"a_b_c_A": [5.269, 5.07, 5.076], "volume_per_cation_site_A3": 33.91, "by_element": {"Al": {"coordination": 4.1, "bond_A": 1.86, "bader_charge_e": 2.59}, "Zr": {"coordination": 6.2, "bond_A": 2.127, "bader_charge_e": 2.69}, "V": {"coordination": 4.0, "bond_A": 1.776, "bader_charge_e": 2.34}, "O": {"coordination": 3.0, "bond_A": 2.097, "bader_charge_e": -1.34}}, "mean_anion_shifts_from_fluorite_A": {"tetragonal_along_a": 0.347, "polar_along_c": -0.135, "antipolar_along_c": -0.127}}, "gap_eV": {"r²SCAN+rVV10": 2.52, "HSE06": 3.67}}}, "with the layers changing roles": {"motion": "The spacer layers turn polar as the polar ones turn into spacers. Halfway is the Pbcn structure, or the tetragonal one where the antipolar shift vanishes.", "barrier_meV_per_formula_unit": {"r²SCAN+rVV10": 18.9, "r²SCAN": 17.4, "PBEsol": 21.2, "LDA": 19.8, "HSE06": 19.3}, "polarisation_uC_per_cm2": {"r²SCAN+rVV10": 45.3, "r²SCAN": 42.5, "PBEsol": 46.9, "LDA": 49.9}, "steepest_slope_as_a_field_there_and_back_MV_per_cm": {"r²SCAN": [6.0, 6.1], "PBEsol": [6.9, 6.5], "LDA": [6.9, 6.5]}, "reversed_state's_energy_meV_per_formula_unit": {"r²SCAN+rVV10": -2.9, "r²SCAN": -3.2, "PBEsol": -2.4, "LDA": -2.1}, "no_field": "In r²SCAN+rVV10 the band takes another way, or is too irregular for one.", "antipolar_shift_near_halfway_A": {"r²SCAN+rVV10": 0.04, "r²SCAN": 0.03, "PBEsol": 0.04, "LDA": 0.03}, "r²SCAN+rVV10": {"anions'_mean_travel_against_the_cations_A": 0.488, "effective_charge_of_an_anion_over_that_travel_e": -1.96, "images": {"charge_switched_uC_per_cm2": [0.0, 5.5, 11.1, 17.4, 22.1, 31.3, 40.9, 51.6, 59.8, 66.8, 72.4, 66.2, 75.1, 83.1, 90.6], "energy_meV_per_formula_unit": [0.0, 3.6, 10.9, 17.4, 18.9, 14.8, 8.6, 8.3, 13.3, 16.3, 14.8, 16.2, 12.5, 3.0, -2.9], "largest_force_left_eV_per_A": 0.07}}, "top": {"r²SCAN+rVV10": {"a_b_c_A": [5.262, 5.069, 5.069], "volume_per_cation_site_A3": 33.8, "by_element": {"Al": {"coordination": 4.5, "bond_A": 1.9, "bader_charge_e": 2.59}, "Zr": {"coordination": 6.2, "bond_A": 2.127, "bader_charge_e": 2.69}, "V": {"coordination": 4.3, "bond_A": 1.807, "bader_charge_e": 2.36}, "O": {"coordination": 3.0, "bond_A": 2.101, "bader_charge_e": -1.34}}, "mean_anion_shifts_from_fluorite_A": {"tetragonal_along_a": 0.339, "polar_along_c": 0.119, "antipolar_along_c": 0.113}}, "gap_eV": {"r²SCAN+rVV10": 2.37, "HSE06": 3.52}}}, "across the cation planes": {"motion": "The threefold oxygens go on through a plane of cations, by the Pbcm structure. That moves charge the opposite way to the other two routes.", "barrier_meV_per_formula_unit": {"r²SCAN+rVV10": 125.1, "r²SCAN": 141.5, "PBEsol": 127.4, "LDA": 119.1, "HSE06": 163.0}, "polarisation_uC_per_cm2": {"r²SCAN+rVV10": 74.9, "r²SCAN": 77.0, "PBEsol": 73.9, "LDA": 73.0}, "steepest_slope_as_a_field_there_and_back_MV_per_cm": {"r²SCAN+rVV10": [12.7, 13.4], "r²SCAN": [13.6, 14.4], "PBEsol": [12.8, 13.3], "LDA": [12.9, 13.3]}, "reversed_state's_energy_meV_per_formula_unit": {"r²SCAN+rVV10": -2.8, "r²SCAN": -3.1, "PBEsol": -2.3, "LDA": -1.9}, "r²SCAN+rVV10": {"anions'_mean_travel_against_the_cations_A": 0.78, "effective_charge_of_an_anion_over_that_travel_e": -2.03, "images": {"charge_switched_uC_per_cm2": [0.0, 8.6, 20.7, 35.7, 54.3, 74.6, 97.0, 115.9, 129.9, 141.7, 149.8], "energy_meV_per_formula_unit": [0.0, 8.1, 35.7, 72.3, 107.4, 125.1, 103.8, 66.7, 30.8, 5.1, -2.8], "largest_force_left_eV_per_A": 0.07}}, "top": {"r²SCAN+rVV10": {"a_b_c_A": [5.268, 4.976, 4.99], "volume_per_cation_site_A3": 32.71, "by_element": {"Al": {"coordination": 5.0, "bond_A": 1.939, "bader_charge_e": 2.59}, "Zr": {"coordination": 6.2, "bond_A": 2.128, "bader_charge_e": 2.67}, "V": {"coordination": 5.1, "bond_A": 1.872, "bader_charge_e": 2.34}, "O": {"coordination": 3.0, "bond_A": 2.096, "bader_charge_e": -1.33}}, "mean_anion_shifts_from_fluorite_A": {"tetragonal_along_a": 0.368, "polar_along_c": 0.622, "antipolar_along_c": 0.618}}, "gap_eV": {"r²SCAN+rVV10": 1.98, "HSE06": 3.12}}}}, "easiest_uniform_route": {"r²SCAN+rVV10": "with the layers changing roles or by the tetragonal structure (within 2 meV)", "r²SCAN": "with the layers changing roles or by the tetragonal structure (within 2 meV)", "PBEsol": "with the layers changing roles or by the tetragonal structure (within 2 meV)", "HSE06": "by the tetragonal structure or with the layers changing roles (within 2 meV)"}, "lowest_free_path_found": {"search": "PET-MAD relaxed 14 paths, towards 3 reversed states. The one that was kept, by its r²SCAN+rVV10 top, began as the route with the layers changing roles, taken as a moving front. It has 2 high summits in PET-MAD, of which r²SCAN+rVV10 refined 1.", "barrier_meV_per_formula_unit": {"r²SCAN+rVV10": 8.5, "r²SCAN": 7.6, "PBEsol": 11.2, "LDA": 9.3, "HSE06": 7.5}, "r²SCAN+rVV10": {"barrier_eV_per_cell": 0.27, "barrier_over_the_lowest_uniform_one": 0.45, "rows_of_oxygen_at_the_top": {"under a fifth of the way": 1, "on their way": 7, "over four fifths of the way": 8}}, "top": {"r²SCAN+rVV10": {"a_b_c_A": [5.267, 5.067, 5.076], "volume_per_cation_site_A3": 33.86, "by_element": {"Al": {"coordination": 4.0, "bond_A": 1.836, "bader_charge_e": 2.59}, "Zr": {"coordination": 6.2, "bond_A": 2.128, "bader_charge_e": 2.69}, "V": {"coordination": 4.7, "bond_A": 1.822, "bader_charge_e": 2.37}, "O": {"coordination": 3.0, "bond_A": 2.099, "bader_charge_e": -1.34}}, "mean_anion_shifts_from_fluorite_A": {"tetragonal_along_a": 0.35, "polar_along_c": -0.132, "antipolar_along_c": 0.13}}, "gap_eV": {"r²SCAN+rVV10": 2.4, "HSE06": 3.56}}}, "changes": {"from": "ZrO2, stress-free", "the barrier to uniform reversal by the tetragonal structure, in meV per formula unit": {"r²SCAN+rVV10": -21.7, "r²SCAN": -22.2, "PBEsol": -19.3, "LDA": -15.5, "HSE06": -23.0, "methods_agree_on_the_sign": "yes"}, "the barrier to uniform reversal with the layers changing roles, in meV per formula unit": "Not compared, as the two cases' bands pass by different structures halfway.", "the barrier to uniform reversal across the cation planes, in meV per formula unit": {"r²SCAN+rVV10": -4.0, "r²SCAN": -0.9, "PBEsol": -7.4, "LDA": -11.6, "HSE06": -0.8, "methods_agree_on_the_sign": "too close to tell"}, "the barrier on the lowest free path found, in meV per formula unit": {"r²SCAN+rVV10": -33.7, "r²SCAN": -33.2, "PBEsol": -30.4, "LDA": -29.0, "HSE06": -33.4, "methods_agree_on_the_sign": "yes", "note": "The two paths lead to different reversed states, by different routes, which the methods can rank differently. The two paths differ in kind, as only one has its rows in step at its top."}, "the polarisation that reverses by the tetragonal structure, in μC/cm²": {"r²SCAN+rVV10": -7.7, "r²SCAN": -8.6, "PBEsol": -6.9, "LDA": -5.8, "methods_agree_on_the_sign": "yes"}, "the polarisation that reverses across the cation planes, in μC/cm²": {"r²SCAN+rVV10": 8.4, "r²SCAN": 9.2, "PBEsol": 7.7, "LDA": 6.9, "methods_agree_on_the_sign": "yes"}}, "r²SCAN+rVV10_structure_at_the_top_with_the_layers_changing_roles": {"cell_A": [[10.525, 0.0, 0.0], [0.0, 10.138, 0.0], [0.0, 0.0, 10.138]], "fractional_positions": {"Al": "0.0158 0.9966 0.0098", "Zr": "0.0093 0.0073 0.5083; 0.9881 0.2388 0.2473; 0.9947 0.2457 0.7659; 0.0078 0.5050 0.0102; 0.0000 0.5047 0.5135; 0.9943 0.7531 0.2589; 0.9940 0.7597 0.7718; 0.2379 0.0089 0.2552; 0.2400 0.9961 0.7607; 0.2547 0.2476 0.0063; 0.2603 0.2415 0.5087; 0.2384 0.5033 0.7551; 0.2632 0.7476 0.0096; 0.2533 0.7383 0.4989; 0.5003 0.0062 0.0107; 0.5061 0.9989 0.5065; 0.5055 0.2475 0.2653; 0.4893 0.2489 0.7577; 0.5097 0.5130 0.0041; 0.5096 0.4952 0.5088; 0.5018 0.7495 0.2566; 0.4869 0.7449 0.7504; 0.7465 0.0024 0.2543; 0.7412 0.0079 0.7598; 0.7519 0.2490 0.0030; 0.7640 0.2463 0.5084; 0.7457 0.5040 0.2573; 0.7480 0.5092 0.7596; 0.7564 0.7577 0.0076; 0.7581 0.7495 0.5121", "V": "0.2269 0.4992 0.2640", "O": "0.1495 0.1470 0.1418; 0.1069 0.1400 0.3870; 0.1493 0.1337 0.6394; 0.0911 0.1218 0.8963; 0.0800 0.3979 0.1651; 0.1756 0.4002 0.3992; 0.0895 0.3869 0.6512; 0.1564 0.3828 0.9013; 0.1619 0.6293 0.1489; 0.0966 0.6347 0.3896; 0.1457 0.6350 0.6371; 0.1065 0.6328 0.8912; 0.0831 0.8969 0.1484; 0.1622 0.8890 0.4018; 0.0840 0.8940 0.6578; 0.1584 0.8815 0.9044; 0.3976 0.1421 0.1336; 0.3566 0.1049 0.3878; 0.3968 0.1154 0.6359; 0.3455 0.1180 0.8867; 0.3189 0.3987 0.1695; 0.4208 0.3439 0.4171; 0.3372 0.3604 0.6568; 0.4105 0.3617 0.9127; 0.4125 0.6446 0.1184; 0.3375 0.5977 0.3638; 0.3931 0.6139 0.6244; 0.3542 0.6167 0.8797; 0.3425 0.8825 0.1467; 0.4140 0.8436 0.4108; 0.3313 0.8561 0.6518; 0.4103 0.8651 0.8985; 0.6491 0.1347 0.1353; 0.6088 0.1249 0.3835; 0.6461 0.1341 0.6325; 0.5944 0.1390 0.8875; 0.5791 0.3947 0.1562; 0.6644 0.3809 0.4003; 0.5901 0.3899 0.6584; 0.6624 0.3989 0.9070; 0.6550 0.6336 0.1338; 0.5986 0.6241 0.3823; 0.6453 0.6322 0.6338; 0.6050 0.6440 0.8829; 0.5895 0.8931 0.1538; 0.6607 0.8832 0.4018; 0.5858 0.8883 0.6560; 0.6613 0.9020 0.9114; 0.9045 0.1004 0.1187; 0.8579 0.1176 0.3794; 0.8998 0.1227 0.6310; 0.8404 0.1416 0.8671; 0.8332 0.3517 0.1574; 0.9195 0.3592 0.4033; 0.8408 0.3704 0.6493; 0.9086 0.3750 0.9016; 0.9037 0.6135 0.1398; 0.8488 0.6168 0.3894; 0.8982 0.6247 0.6403; 0.8553 0.6318 0.8862; 0.8321 0.8478 0.1679; 0.9137 0.8633 0.4083; 0.8362 0.8650 0.6591; 0.9138 0.8839 0.9139"}}, "run_times": ["tighter r²SCAN+rVV10 relaxations of the phases in our DFT code, 12 runs (96 atoms): 49 to 97 s each on 8 vCPUs (AMD EPYC 9755).", "one route's r²SCAN+rVV10 relaxations and elastic bands in our DFT code, with starts and steps from PET-MAD, 3 runs (96 atoms): 843 to 1,728 s each on 8 vCPUs (AMD EPYC 9755).", "a search for paths with PET-MAD, and its r²SCAN+rVV10 saddles in our DFT code, 2 runs (96 atoms): 695 to 1,280 s each on 16 vCPUs (Intel Xeon 6975P-C).", "r²SCAN+rVV10 single points in our DFT code, with a search for lower electronic states and Bader charges (96 atoms): 1,963 s on 8 vCPUs (AMD EPYC 9755).", "the phases, bands and saddle relaxed again in r²SCAN, in our DFT code, with steps from PET-MAD (96 atoms): 3,784 s on 8 vCPUs (Intel Xeon 6975P-C).", "tighter r²SCAN relaxations of the phases in our DFT code (96 atoms): 277 s on 8 vCPUs (AMD EPYC 9755).", "r²SCAN single points in our DFT code, with a search for lower electronic states (96 atoms): 828 s on 8 vCPUs (AMD EPYC 9755).", "the phases, bands and saddle relaxed again in PBEsol, in our DFT code, with steps from PET-MAD (96 atoms): 1,649 s on 8 vCPUs (AMD EPYC 9755).", "tighter PBEsol relaxations of the phases in our DFT code (96 atoms): 162 s on 8 vCPUs (AMD EPYC 9755).", "PBEsol single points in our DFT code, with a search for lower electronic states (96 atoms): 168 s on 8 vCPUs (AMD EPYC 9755).", "the phases, bands and saddle relaxed again in LDA, in our DFT code, with steps from PET-MAD (96 atoms): 1,766 s on 8 vCPUs (AMD EPYC 9755).", "tighter LDA relaxations of the phases in our DFT code (96 atoms): 184 s on 8 vCPUs (AMD EPYC 9755).", "LDA single points in our DFT code, with a search for lower electronic states (96 atoms): 189 s on 8 vCPUs (AMD EPYC 9755).", "HSE06 single points in our DFT code, with a search for lower electronic states (96 atoms): 56 s on one H100.", "r²SCAN+rVV10 single points in our DFT code, with a search for lower electronic states and Berry phases (96 atoms): 2,264 s on 8 vCPUs (AMD EPYC 9755).", "r²SCAN single points in our DFT code, with a search for lower electronic states and Berry phases (96 atoms): 2,332 s on 8 vCPUs (Intel Xeon 6975P-C).", "PBEsol single points in our DFT code, with a search for lower electronic states and Berry phases (96 atoms): 517 s on 8 vCPUs (AMD EPYC 9755).", "LDA single points in our DFT code, with a search for lower electronic states and Berry phases (96 atoms): 484 s on 8 vCPUs (AMD EPYC 9755).", "r²SCAN+rVV10 single points in our DFT code, with a search for lower electronic states, 2 runs (96 atoms): 194 to 279 s each on 8 vCPUs (AMD EPYC 9755)."]}